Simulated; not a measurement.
{"formula": "AlPSe4", "space_group": "P-42c", "property": "spin–orbit splittings at the band edges", "method": {"name": "r²SCAN with spin–orbit coupling", "program": "dft", "known_error": "In our tests on 11 semiconductors with no atom heavier than tellurium, r²SCAN's split-off energies were typically 5% under the measured ones (in Carrier and Wei, arXiv:cond-mat/0403409), while its gaps are usually too narrow, and its spin splittings have had only one test against measurement (Sakano et al., arXiv:1205.3005)."}, "notes": ["The bands, and so the gap, were made self-consistent with spin–orbit coupling, with no atom moved.", "The remaining notes are on the crystal's structure and ground state.", "The gap in r²SCAN+rVV10 is typically 20 to 30% too narrow, by our tests."], "structure": {"cell": {"a": 6.046, "c": 9.042}, "sites": [["Al", "2a", 0, 0, 0.25], ["P", "2b", 0.5, 0, 0.25], ["Se", "8n", 0.2048, 0.271, 0.6134]], "relaxed_in": "r²SCAN+rVV10", "starting_structure": "a guess, made by putting other elements into another crystal's structure, and relaxing or resizing it with learned potentials"}, "values": {"r²SCAN_gap_without_the_coupling_eV": 1.82, "r²SCAN_gap_with_the_coupling_eV": 1.82, "valence_top_at": "M", "conduction_bottom_at": "Γ", "valence_spin_splitting_meV": 0, "valence_spin_splitting_coefficient_α_eV_Å": "under 0.05", "conduction_spin_splitting_meV": 0, "conduction_spin_splitting_coefficient_α_eV_Å": "under 0.05"}, "ground_state": {"method": "r²SCAN+rVV10", "program": "dft", "energy_above_hull_meV_per_atom": 0, "magnetic_order": "none"}, "notes_on_the_results": {"notes": ["Without the coupling, neither edge is a threefold level that lies clear of the other bands, so no split-off energy is given.", "Spins at the valence edge: the band's two branches lie within 1 meV of each other. Near M they have no splitting that is linear in k, or one with a coefficient under 0.05 eV Å.", "Spins at the conduction edge: the band's two branches lie within 1 meV of each other. Near Γ they have no splitting that is linear in k, or one with a coefficient under 0.05 eV Å. The fit gives about 0.013, which is too small to be resolved here."]}, "run_times": {"this_property": ["r²SCAN single point, 2 runs (12 atoms): 11 s (36 k-points) and 18 s (108 k-points) on 4 vCPUs (AMD EPYC).", "r²SCAN single point with band energies, 2 runs (12 atoms, 36 k-points): 24 s (bands at 12 k-points) and 41 s (bands at 42 k-points) on 4 vCPUs (AMD EPYC).", "r²SCAN+SOC single point with band energies (12 atoms, 36 k-points, with a search for the band edges over many further k-points): 50 s on 16 vCPUs (AMD EPYC).", "Together these used 20 vCPU-minutes."]}}